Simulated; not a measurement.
{"formula": "Ba2LaCu3O7", "space_group": "P4mm", "property": "altermagnetism and spin splitting", "method": {"name": "r²SCAN", "program": "dft", "known_error": "Its classing of a given order agreed with a second analysis for all 137 antiferromagnets in our tests, so it is as sure as the calculated order and structure."}, "notes": ["These values belong to the calculated collinear order, which may well not be the real one, and another order would have others.", "The remaining notes are on the crystal's structure and ground state.", "Without a U, r²SCAN can turn an insulating oxide or halide with moments into a metal.", "r²SCAN can give a metal moments that are too large, or that the real one lacks, and can choose the wrong order."], "caution": "The crystal's structure or ground state is in some doubt; see the notes after the results.", "structure": {"cell": {"a": 3.944, "c": 11.549}, "sites": [["Ba", "1a", 0, 0, 0], ["Ba", "1a", 0, 0, 0.3342], ["La", "1a", 0, 0, 0.6643], ["Cu", "1b", 0.5, 0.5, 0.1608], ["Cu", "1b", 0.5, 0.5, 0.5161], ["Cu", "1b", 0.5, 0.5, 0.8201], ["O", "1b", 0.5, 0.5, 0.9909], ["O", "2c", 0.5, 0, 0.184], ["O", "2c", 0.5, 0, 0.5202], ["O", "2c", 0.5, 0, 0.7917]], "relaxed_in": "r²SCAN", "starting_structure": "a calculated one from the Materials Project"}, "values": {"is_altermagnet": false, "largest_spin_moment_within_a_sphere_μB": 0.61}, "ground_state": {"method": "r²SCAN", "program": "dft", "energy_above_hull_meV_per_atom": 52, "magnetic_order": "antiferromagnetic"}, "notes_on_the_results": {"notes": ["In the calculated order, spins are parallel out to 3.51 Å, and opposed in all of the Cu1–Cu1 pairs at 3.94 Å and in all of the Cu2–Cu2 pairs at 3.94 Å. An element's sites are numbered as they come in the structure. The real crystal's pattern can be another.", "It isn't an altermagnet, since a translation takes one spin's atoms to the other's, which makes the two spins' bands the same at every k-point. None of the orders that were searched is one.", "The remaining notes are on the crystal's structure and ground state.", "Another structure of this formula, one from the Materials Project in space group Pmmm, lies 46 meV per atom below the crystal."]}}